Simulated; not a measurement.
{"material": "amorphous SiO₂/largely crystalline HfO₂ with an oxide layer of Tm, at 10.9×10¹⁴ cations/cm²", "family": "thinner and thicker dipole layers between amorphous silica and largely crystalline hafnia", "design": {"dopant": "Tm", "codopant": null, "share": 50, "cations": 12}, "added_cations_1e14_per_cm2": {"Tm": 10.88}, "method": "Learned potentials made this structure. NEP89 quenched the two films, and PET-MAD relaxed them, and then, with every mass set to 25 u, melted the middle of the stack at 5000 K, held it at 3200 K for 4.5 ps, cooled it to 1400 K in 9 ps and then to 100 K, and relaxed it. r²SCAN in our DFT code at 500 eV (PAW, Γ point, dipole correction) then relaxed it for up to 12 steps, towards 0.12 eV/Å. Atoms tagged 0 stayed where the potentials put them, and those tagged 2 moved as one body. The undoped stacks' and crystalline oxides' values were calculated beforehand in our DFT code, with the same PAW files. A threshold shift is the vacuum step of a blank, which is the same stack with a layer of HfO₂, less this stack's. The learned potential is poor for open 4f shells, so it melted Lu in place of Tm, and only the DFT relaxation tells the two apart. There Tm is trivalent, with its 4f electrons held in the core, so their levels are left out of the gap. The blank's layer has as many cations as this one. What HSE06 adds to the blank is taken from a blank with eight. No cell was tested for whether bonds still join the silica to the hafnia.", "check_against_measurements": "At this dose the method failed its check. With La, Al and Y, mean shifts from the blank were 0.37 V off, where predicting no shift gives 0.29, though the three came out in the measured order. From the stack with no layer, which wasn't the check's zero, they were 0.20 V off. The measured values were interpolated or scaled from other doses, and the other elements and quantities are unchecked at this one. No measured shift was compared for Tm.", "limits": "There is no silicon channel, gate metal or fixed charge, and the layer was put at the interface by hand. The potentials have no explicit long-range electrostatics. PET-MAD's energies favour large dipoles more than r²SCAN's do, so it probably exaggerates differences between layers. The slab's free faces can set its gap. The melt's height is fixed by an assumed volume for each oxide, which the added thickness mostly repeats.", "note": "This is one small glass. Its step scatters from glass to glass by 0.6 to 1.2 V, depending on the layer, so only the mean of many is a prediction. A state's shares are as our DFT code divides it among the atoms, and another division would give other shares.", "caution": "Some of these results are doubtful; see the notes after them.", "zero_of_the_shifts": "The blank only adds HfO₂ to HfO₂, which should shift nothing, yet its vacuum step lies 0.41 ± 0.05 V from that of the stack with no layer, for an unknown cause. So the zero of these shifts is unsure by about that much, and those from the blank were mostly more negative than the measured ones. This layer's mean shift is negative from the blank and positive from the stack with no layer, so the calculation doesn't show which way it moves a threshold.", "threshold_shift_of_all_cells_V": {"mean": -0.392, "standard_error": 0.08, "cells": 128, "mean_from_the_stack_with_no_layer": 0.018}, "r2SCAN": {"vacuum_step_hafnia_less_silica_eV": -2.323, "slab_gap_eV": 3.523, "highest_filled_state_shares": {"O": 0.96, "Si": 0.03, "Hf": 0.0, "Tm": 0.01}, "lowest_empty_state_shares": {"O": 0.46, "Si": 0.0, "Hf": 0.51, "Tm": 0.03}, "threshold_shift_V": 1.254, "largest_force_left_eV_per_angstrom": 0.043, "dopants": {"Tm": {"effective_coordination_number": 5.43, "oxygen_bond_angstrom": 2.22, "share_of_its_oxygens_on_Si": 0.47, "share_of_its_oxygens_on_Hf": 0.39}}, "Si_O_Si_bridges": 40, "oxygens_on_one_Si": 16, "O_O_bonds": 0}, "HSE06_on_that_structure": {"vacuum_step_hafnia_less_silica_eV": -2.464, "slab_gap_eV": 4.578}, "structure_from_the_learned_potentials": {"cell_angstrom": [10.5, 10.5, 30.0], "elements": "O O Si O Si O Si O O O O Si O Si O O Si O O O O O O Si O O O O Si O O O Si Si Si O O Si O O Si O Si O O Si Si O O Si O Si Si O Si Si O O O O O O O O O O O Si O O Si Si O O Hf Hf O O O Hf Hf O O O O Hf Hf O Hf O Hf Hf O O O O O O O Hf Hf O O O O O O O O O Hf Hf O O O Hf Hf O O Hf O Hf O O O O Hf O Hf Hf O Hf Hf O O O O O Hf O Hf O O O Tm O O O O Tm O Tm O O Tm Tm Tm Tm O Tm O Tm O Tm Tm O O Tm O O O O O O", "tags": "000011001110110101010000001100001000010110110011101011110100011001001010111221221112122122212111212211112111122112121222212221112221122212121221111111111111111111111111111111", "positions_angstrom": [[2.664, 7.051, 7.332], [5.564, 3.476, 7.803], [6.219, 0.589, 6.833], [2.446, 10.055, 8.743], [7.531, 4.857, 12.896], [8.311, 1.845, 10.358], [6.163, 3.412, 6.303], [1.375, 8.033, 5.299], [8.371, 8.904, 11.802], [8.745, 4.583, 11.879], [10.159, 7.341, 12.547], [8.824, 4.387, 7.121], [6.567, 6.513, 9.826], [5.042, 3.171, 15.761], [7.292, 1.156, 7.945], [0.162, 1.894, 13.021], [5.41, 6.345, 5.809], [4.047, 7.234, 9.615], [6.736, 7.254, 5.5], [9.685, 0.051, 9.098], [0.376, 8.959, 7.55], [8.032, 5.595, 7.801], [9.531, 3.603, 8.361], [0.558, 3.048, 8.383], [3.46, 4.846, 8.382], [6.916, 9.828, 6.099], [6.144, 4.082, 12.383], [6.392, 0.141, 12.551], [0.179, 8.973, 5.952], [4.008, 6.889, 5.115], [3.392, 2.081, 8.403], [5.607, 4.732, 5.485], [4.693, 4.336, 11.718], [7.649, 8.38, 6.291], [3.836, 6.4, 8.259], [9.908, 4.815, 5.98], [5.872, 1.86, 5.836], [10.423, 0.992, 14.386], [5.21, 6.528, 7.408], [0.439, 8.811, 10.351], [9.156, 3.648, 15.156], [7.77, 8.082, 7.901], [5.298, 7.096, 10.643], [9.074, 7.067, 9.958], [9.162, 8.438, 5.653], [3.307, 0.58, 7.781], [7.871, 6.799, 8.889], [1.374, 1.26, 15.141], [3.434, 4.087, 12.703], [0.934, 4.253, 5.875], [4.571, 3.611, 10.277], [4.21, 3.451, 8.667], [8.154, 0.692, 9.282], [5.082, 4.693, 15.284], [0.634, 9.706, 8.958], [6.869, 9.614, 11.429], [0.987, 2.714, 5.253], [7.308, 6.402, 13.342], [1.383, 4.032, 7.404], [1.86, 5.415, 5.241], [4.829, 0.07, 7.529], [0.894, 2.989, 9.936], [9.777, 10.032, 14.405], [2.594, 0.757, 6.326], [7.766, 3.491, 6.321], [9.338, 1.971, 15.319], [0.278, 0.039, 5.446], [2.464, 6.873, 5.712], [7.123, 10.078, 9.916], [0.528, 1.597, 7.635], [9.694, 8.019, 11.14], [1.073, 1.298, 6.105], [2.223, 5.152, 19.139], [1.572, 6.976, 17.331], [8.875, 5.112, 20.718], [2.598, 8.674, 24.464], [1.128, 8.677, 23.071], [4.999, 6.921, 21.235], [9.098, 8.685, 22.863], [2.6, 1.672, 24.464], [9.224, 8.547, 20.699], [2.609, 10.317, 20.707], [10.294, 6.748, 21.21], [1.452, 10.425, 24.885], [1.72, 10.149, 17.571], [2.599, 5.17, 24.462], [0.016, 3.423, 23.348], [2.427, 3.447, 20.888], [7.853, 5.176, 24.448], [3.897, 6.923, 24.834], [5.262, 6.924, 23.358], [3.605, 1.733, 20.776], [3.896, 10.423, 24.839], [7.523, 1.821, 19.046], [2.356, 5.091, 15.016], [3.909, 2.253, 14.946], [9.099, 1.674, 22.866], [4.91, 3.478, 21.205], [1.131, 5.173, 23.065], [5.26, 10.424, 23.361], [3.53, 5.222, 20.759], [7.722, 3.43, 20.999], [5.227, 8.666, 19.169], [2.556, 7.165, 20.495], [3.844, 8.678, 22.878], [4.126, 7.158, 16.209], [6.872, 10.286, 17.517], [7.915, 10.147, 20.447], [4.131, 10.082, 15.973], [6.374, 8.676, 23.065], [5.263, 3.423, 23.358], [1.052, 0.12, 19.393], [10.24, 3.406, 21.095], [6.376, 1.672, 23.072], [7.511, 5.149, 19.092], [0.018, 6.925, 23.347], [3.832, 8.692, 20.825], [9.149, 6.928, 24.816], [6.706, 10.422, 24.883], [7.851, 8.676, 24.45], [9.102, 5.176, 22.863], [6.268, 0.051, 19.414], [1.452, 3.424, 24.885], [9.148, 10.427, 24.826], [3.848, 1.671, 22.878], [5.106, 10.384, 21.248], [0.88, 6.808, 19.18], [10.261, 0.072, 21.208], [7.854, 1.673, 24.454], [0.014, 10.427, 23.351], [3.896, 3.42, 24.834], [8.916, 1.745, 20.7], [1.082, 3.418, 19.218], [6.376, 5.176, 23.064], [6.707, 3.428, 24.879], [1.455, 6.922, 24.879], [2.335, 1.73, 19.114], [9.147, 3.426, 24.819], [8.67, 6.068, 17.398], [3.848, 5.17, 22.878], [6.259, 6.784, 19.49], [1.13, 1.676, 23.069], [6.708, 6.926, 24.878], [0.516, 8.745, 19.687], [9.757, 2.893, 11.278], [6.326, 2.1, 15.727], [4.846, 5.335, 19.194], [10.141, 5.032, 18.991], [9.354, 6.864, 15.627], [0.547, 6.373, 14.33], [7.725, 7.049, 20.842], [3.965, 6.174, 14.171], [4.688, 6.038, 11.749], [6.653, 9.147, 14.89], [5.531, 0.428, 14.454], [2.472, 8.588, 16.134], [5.694, 8.609, 16.646], [1.998, 3.162, 14.063], [10.192, 1.688, 19.051], [8.377, 8.206, 14.012], [0.021, 4.238, 14.533], [7.962, 1.545, 16.992], [2.251, 7.627, 14.27], [6.124, 3.459, 19.455], [2.761, 1.475, 16.867], [9.31, 7.399, 18.744], [4.468, 3.236, 17.293], [3.116, 5.155, 17.089], [5.698, 8.452, 11.398], [1.677, 3.401, 17.267], [7.89, 3.949, 14.231], [8.708, 4.03, 16.69], [4.962, 1.573, 19.32], [6.898, 7.039, 17.523]]}, "structure_after_r2SCAN": {"cell_angstrom": [10.5, 10.5, 30.0], "elements": "O O Si O Si O Si O O O O Si O Si O O Si O O O O O O Si O O O O Si O O O Si Si Si O O Si O O Si O Si O O Si Si O O Si O Si Si O Si Si O O O O O O O O O O O Si O O Si Si O O Hf Hf O O O Hf Hf O O O O Hf Hf O Hf O Hf Hf O O O O O O O Hf Hf O O O O O O O O O Hf Hf O O O Hf Hf O O Hf O Hf O O O O Hf O Hf Hf O Hf Hf O O O O O Hf O Hf O O O Tm O O O O Tm O Tm O O Tm Tm Tm Tm O Tm O Tm O Tm Tm O O Tm O O O O O O", "tags": "000011001110110101010000001100001000010110110011101011110100011001001010111221221112122122212111212211112111122112121222212221112221122212121221111111111111111111111111111111", "positions_angstrom": [[2.664, 7.051, 7.332], [5.564, 3.476, 7.803], [6.219, 0.589, 6.833], [2.446, 10.055, 8.743], [7.873, 4.668, 12.707], [8.357, 1.808, 10.345], [6.163, 3.412, 6.303], [1.375, 8.033, 5.299], [8.558, 8.736, 11.713], [9.047, 4.592, 11.628], [10.414, 7.188, 12.358], [8.824, 4.387, 7.121], [6.699, 6.495, 9.818], [5.577, 2.863, 15.623], [7.292, 1.156, 7.945], [0.615, 1.51, 12.792], [5.41, 6.345, 5.809], [4.118, 7.202, 9.635], [6.736, 7.254, 5.5], [9.773, 0.066, 9.124], [0.376, 8.959, 7.55], [8.032, 5.595, 7.801], [9.531, 3.603, 8.361], [0.558, 3.048, 8.383], [3.46, 4.846, 8.382], [6.916, 9.828, 6.099], [6.476, 3.948, 12.179], [6.693, 0.108, 12.387], [0.179, 8.973, 5.952], [4.008, 6.889, 5.115], [3.392, 2.081, 8.403], [5.607, 4.732, 5.485], [5.002, 4.194, 11.606], [7.649, 8.38, 6.291], [3.836, 6.4, 8.259], [9.908, 4.815, 5.98], [5.872, 1.86, 5.836], [10.93, 0.635, 14.15], [5.21, 6.528, 7.408], [0.588, 8.787, 10.294], [9.6, 3.305, 14.793], [7.77, 8.082, 7.901], [5.418, 7.05, 10.598], [9.254, 7.017, 9.808], [9.162, 8.438, 5.653], [3.307, 0.58, 7.781], [7.964, 6.799, 8.853], [1.898, 0.852, 14.878], [3.834, 3.882, 12.663], [0.934, 4.253, 5.875], [4.706, 3.502, 10.211], [4.21, 3.451, 8.667], [8.216, 0.673, 9.247], [5.531, 4.392, 15.169], [0.705, 9.717, 8.93], [7.078, 9.484, 11.339], [0.987, 2.714, 5.253], [7.602, 6.117, 13.369], [1.383, 4.032, 7.404], [1.86, 5.415, 5.241], [4.829, 0.07, 7.529], [0.972, 2.95, 9.909], [10.226, 9.706, 14.291], [2.594, 0.757, 6.326], [7.766, 3.491, 6.321], [9.869, 1.67, 15.044], [0.278, 0.039, 5.446], [2.464, 6.873, 5.712], [7.274, 9.952, 9.827], [0.528, 1.597, 7.635], [9.89, 7.914, 11.002], [1.073, 1.298, 6.105], [2.661, 4.761, 18.797], [2.074, 6.656, 17.037], [9.334, 4.706, 20.318], [3.105, 8.266, 24.06], [1.634, 8.269, 22.667], [5.5, 6.525, 20.849], [9.605, 8.278, 22.46], [3.107, 1.264, 24.06], [9.687, 8.134, 20.308], [3.102, 9.906, 20.308], [10.774, 6.332, 20.83], [1.959, 10.018, 24.481], [2.127, 9.78, 17.237], [3.106, 4.762, 24.058], [0.522, 3.016, 22.945], [2.912, 3.056, 20.504], [8.359, 4.768, 24.044], [4.404, 6.515, 24.43], [5.769, 6.517, 22.954], [4.067, 1.334, 20.392], [4.403, 10.016, 24.435], [7.94, 1.411, 18.72], [2.763, 4.83, 14.822], [4.438, 1.958, 14.797], [9.606, 1.267, 22.462], [5.398, 3.07, 20.781], [1.638, 4.765, 22.662], [5.767, 10.017, 22.957], [4.002, 4.827, 20.381], [8.207, 3.043, 20.61], [5.699, 8.276, 18.779], [3.044, 6.761, 20.15], [4.351, 8.271, 22.474], [4.55, 6.856, 15.939], [7.462, 9.833, 17.225], [8.402, 9.753, 20.112], [4.566, 9.767, 15.794], [6.881, 8.268, 22.661], [5.77, 3.016, 22.954], [1.489, -0.271, 19.048], [10.736, 2.987, 20.671], [6.883, 1.265, 22.668], [7.956, 4.756, 18.702], [0.524, 6.517, 22.943], [4.316, 8.291, 20.428], [9.656, 6.52, 24.412], [7.213, 10.015, 24.479], [8.358, 8.268, 24.046], [9.609, 4.769, 22.459], [6.756, -0.347, 19.072], [1.959, 3.017, 24.481], [9.654, 10.02, 24.423], [4.355, 1.264, 22.474], [5.606, 9.965, 20.873], [1.349, 6.425, 18.844], [10.755, -0.277, 20.823], [8.361, 1.266, 24.05], [0.521, 10.02, 22.947], [4.403, 3.012, 24.43], [9.378, 1.365, 20.312], [1.541, 3.045, 18.802], [6.883, 4.768, 22.66], [7.214, 3.02, 24.475], [1.961, 6.514, 24.476], [2.742, 1.342, 18.784], [9.654, 3.018, 24.416], [9.15, 5.731, 17.027], [4.355, 4.763, 22.474], [6.738, 6.387, 19.102], [1.637, 1.268, 22.665], [7.215, 6.519, 24.474], [1.003, 8.35, 19.37], [9.923, 2.712, 11.298], [6.876, 1.815, 15.614], [5.279, 5.0, 18.793], [10.593, 4.655, 18.591], [9.886, 6.568, 15.323], [0.995, 6.064, 13.95], [8.205, 6.64, 20.462], [4.416, 5.879, 13.945], [4.922, 5.891, 11.659], [7.056, 8.915, 14.617], [5.945, 0.218, 14.295], [2.884, 8.27, 15.806], [6.14, 8.264, 16.364], [2.438, 2.874, 13.966], [10.573, 1.267, 18.575], [8.793, 7.934, 13.861], [0.432, 3.927, 14.11], [8.613, 1.052, 16.746], [2.708, 7.309, 13.934], [6.518, 3.062, 18.963], [3.288, 1.052, 16.613], [9.788, 7.04, 18.403], [5.002, 2.905, 17.147], [3.637, 4.873, 16.801], [5.851, 8.371, 11.408], [2.188, 3.01, 16.875], [8.347, 3.49, 13.808], [9.198, 3.77, 16.296], [5.373, 1.099, 18.91], [7.384, 6.684, 17.15]]}, "notes_on_the_results": {"known_limit": "Where our DFT code holds a lanthanide's 4f shell in the core, it uses pslibrary's PAW files with an added f projector. That projector was set by agreement with VASP, so a repeat in VASP isn't wholly independent. "}, "run_times": ["melt and quench of 2 cells with the learned potential PET-MAD, 64 runs (174 atoms): 3,238 to 5,021 s each on 4 vCPUs (AMD EPYC).", "r²SCAN relaxation in our DFT code, 128 runs (174 atoms): 156 to 1,093 s each on 16 vCPUs (AMD EPYC, Intel Xeon).", "HSE06 single point in our DFT code, 4 runs (174 atoms): 609 to 1,750 s each on 16 vCPUs (AMD EPYC, Intel Xeon)."]}